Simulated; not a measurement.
{"formula": "K2TcF6", "space_group": "P4_2/mnm", "property": "effective masses", "method": {"name": "r²SCAN without spin–orbit coupling or phonons, as the bare bands' conductivity masses, averaged over each edge's carriers at 300 K", "program": "The DFT code and BoltzTraP2 26.3.1"}, "notes": ["A carrier's mass is the harmonic mean over directions.", "The distance to the next band is the least at one k-point, among the states within 0.1 eV of the edge.", "A density-of-states mass is that of one band with both spins which would hold as many carriers.", "The moments are held in their order, which a real crystal may have lost at 300 K. Another order, even of nearly the same energy, can halve or double a heavy mass.", "Values are capped at 50 mₑ. A heavier mass is only rough, and the interpolation's noise can make it far too light.", "The remaining notes are on the crystal's structure and ground state.", "r²SCAN can choose the wrong magnetic order, or give one to a crystal that really has none."], "caution": "Some of these results are doubtful; see the notes after them.", "values": {"electron_mass_mₑ": "over 50", "electron_masses_by_direction_mₑ": {"in the ab plane": "over 50", "along c": "over 50"}, "electron_density_of_states_mass_mₑ": 35, "effective_density_of_conduction_states_at_300_K_per_cm3": 5.2e+21, "conduction_bottom_at": "Γ", "distance_to_the_next_conduction_band_of_its_spin_eV": 0.0, "distance_to_the_conduction_bottom_of_the_other_spin_eV": 1.34, "hole_mass_mₑ": 48, "hole_masses_by_direction_mₑ": {"in the ab plane": 34, "along c": "over 50"}, "hole_density_of_states_mass_mₑ": 21, "effective_density_of_valence_states_at_300_K_per_cm3": 2.4e+21, "valence_top_at": "Γ", "distance_to_the_next_valence_band_of_its_spin_eV": 0.0, "distance_to_the_valence_top_of_the_other_spin_eV": 2.7}, "structure": {"cell": {"a": 5.493, "c": 11.121}, "sites": [["K", "4e", 0, 0, 0.3369], ["Tc", "2a", 0, 0, 0], ["F", "4f", 0.2503, 0.2503, 0], ["F", "8j", 0.3286, 0.3286, 0.3724]], "relaxed_in": "r²SCAN", "starting_structure": "a calculated one from the Alexandria database"}, "ground_state": {"method": "r²SCAN", "program": "dft", "energy_above_hull_meV_per_atom": 32, "magnetic_order": "ferromagnetic", "kind_of_order_is_decided_in_this_method": false}, "notes_on_the_results": {"notes": ["Electrons, whose edge lies at Γ: 300 mₑ in the ab plane and 280 along c, with a harmonic mean of 300. Their density-of-states mass, that of one band with both spins which would hold as many carriers as all their valleys do, is 35.1 mₑ. At the edge's own wavevector, the next band of its spin lies 0.01 eV higher. Among the states within 0.1 eV of the edge, that vertical distance falls to zero. The other spin's edge lies about 1.34 eV higher.", "Holes, whose edge lies at Γ: 34.4 mₑ in the ab plane and 220 along c, with a harmonic mean of 47.8. Their density-of-states mass, that of one band with both spins which would hold as many carriers as all their valleys do, is 21.1 mₑ. Two bands of one spin meet at the edge, to within 5 meV. The other spin's edge lies about 2.70 eV lower.", "The remaining notes are on the crystal's structure and ground state.", "The crystal lies 32 meV per atom above another structure of this formula, a measured one (COD 4335230) in space group P-3m1.", "The magnetic order is undecided, since the lowest states are too close to rank with confidence.", "Without a U, the gap in r²SCAN of a compound with moments on an open d shell can be several times too narrow."], "on_the_method": {"known_error": "We have no test on magnets or on bands as narrow as its electrons' and holes', whose masses depend strongly on the functional, and whose real carriers often hop as small polarons."}}, "run_times": {"this_property": ["r²SCAN single point with band energies, 4 runs (18 atoms, 128 k-points, spin-polarised): from 18 s (bands at 30 k-points) to 92 s (bands at 320 k-points) on 16 vCPUs (Intel Xeon), summing to 3.4 min.", "BoltzTraP2, band interpolation and Boltzmann transport (18 atoms, 12 bands, 36 irreducible k-points): 5 s on 4 vCPUs (Intel Xeon).", "Together these used 54 vCPU-minutes."]}}